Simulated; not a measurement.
{"formula": "CrFe2Pd6", "space_group": "Fmmm", "property": "plasma frequency and Fermi velocity", "method": {"name": "r²SCAN", "program": "The DFT code and BoltzTraP2 26.3.1", "known_error": "In our tests on 28 metals, its plasma frequencies missed the measured ones by 13% in the median and were mostly too high, most of all in the magnets Fe and FeSn, at 1.7 and 2.6 times the measured."}, "notes": ["BoltzTraP2 interpolated the bands from 259 irreducible k-points. The sums over the Fermi surface are at 300 K, without spin–orbit coupling. The plasma frequency is Drude's, unscreened. All electrons are taken to have one mean free path λ, which isn't calculated. Correlations that make electrons heavier are left out.", "These are the figures of the magnetic order that is given, and can change much with that order.", "The remaining notes are on the crystal's structure and ground state.", "r²SCAN can give a metal moments that are too large, or that the real one lacks, and can choose the wrong order."], "values": {"plasma_frequency_eV": 5.02, "rms_fermi_velocity_1e5_m_per_s": 4.67, "resistivity_times_mean_free_path_1e-16_ohm_m2": 11.9, "lowest_plasma_frequency_eV": 4.96, "highest_plasma_frequency_eV": 5.06, "resistivity_times_mean_free_path_along_best_axis_1e-16_ohm_m2": 11.1, "resistivity_times_mean_free_path_along_worst_axis_1e-16_ohm_m2": 12.6, "spin_polarisation_of_current_percent": 51}, "structure": {"cell": {"a": 3.975, "b": 10.888, "c": 11.93}, "sites": [["Cr", "4a", 0, 0, 0], ["Fe", "8i", 0, 0, 0.3388], ["Pd", "8h", 0, 0.3391, 0], ["Pd", "16m", 0, 0.1546, 0.1692]], "relaxed_in": "r²SCAN", "starting_structure": "a calculated one from the Alexandria database"}, "ground_state": {"method": "r²SCAN", "program": "dft", "energy_above_hull_meV_per_atom": 0, "magnetic_order": "ferrimagnetic"}, "notes_on_the_results": {"notes": ["The plasma frequency is 5.06 eV along b, 5.03 along a and 4.96 along c, with a root mean square of 5.02.", "The resistivity times λ is 11.1 × 10⁻¹⁶ Ω m² along a, 12.1 along b and 12.6 along c, with a harmonic mean of 11.9.", "The mean plasma frequency is 4.36 eV for the majority spin and 2.48 eV for the minority spin, which add in squares. In these sums the two spins have 0.16 and 0.48 states per eV and atom, with root-mean-square velocities of 8.16 and 2.66 × 10⁵ m/s. With one relaxation time, the current's spin polarisation is 51%, in favour of the majority spin."]}, "run_times": {"this_property": ["r²SCAN single point with band energies, 3 runs (9 atoms, 648 k-points, spin-polarised): from 18 s (bands at 121 k-points) to 29 s (bands at 320 k-points) on 16 vCPUs (AMD EPYC), summing to 76 s.", "BoltzTraP2, band interpolation and Boltzmann transport, 2 runs (9 atoms): 25 s (14 bands, 121 irreducible k-points) and 25 s (15 bands, 259 irreducible k-points) on 4 vCPUs (AMD EPYC).", "Together these used 24 vCPU-minutes."]}}